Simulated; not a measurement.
{"formula": "Pt2ScO6", "space_group": "P-31m", "property": "electric field gradients and quadrupole couplings", "method": {"name": "r²SCAN", "program": "dft", "known_error": "In our tests on 74 crystals, none a known magnet or with a U, 83 quadrupole couplings lay typically 10% from the measured ones, but small ones can be far off, and in four salts with nearly degenerate d orbitals Fe's Mössbauer splittings were mostly 1.6 to 3 times too large."}, "notes": ["The gradients are for atoms at rest. Vzz is the tensor's principal value of largest size. A coupling is the size of eQVzz/h, for the isotope's tabulated quadrupole moment Q (Stone, IAEA, INDC(NDS)-0833, 2021).", "Spin–orbit coupling is left out, which can move the gradients at and beside Pt. In our tests it moved some heavy elements' by next to nothing, and Bi's in Bi₂Se₃ by over half.", "The gradients are those of the magnetic state, whose order, uneven filling of the orbitals or slight distortion can give a site a gradient or an asymmetry that the structure's symmetry forbids. Where it makes a site's atoms differ, the largest is given. An NQR line leaves out the hyperfine field of that order, which would split it.", "The remaining notes are on the crystal's structure and ground state.", "Without a U, r²SCAN can turn an insulating oxide or halide with moments into a metal.", "r²SCAN can give a metal moments that are too large, or that the real one lacks, and can choose the wrong order."], "caution": "Some of these results are doubtful; see the notes after them.", "values": {"sites": {"Pt": {"Vzz_1e21_V_per_m2": null}, "Sc": {"Vzz_1e21_V_per_m2": -0.39, "asymmetry": 0.0, "Vzz_axis": "along c", "isotope": "45Sc", "quadrupole_coupling_size_MHz": 2.08, "highest_NQR_line_MHz": 0.447}, "O": {"Vzz_1e21_V_per_m2": -12.1, "asymmetry": 0.37, "isotope": "17O", "quadrupole_coupling_size_MHz": 7.52, "highest_NQR_line_MHz": 2.2}}}, "structure": {"cell": {"a": 5.151, "c": 4.454}, "sites": [["Pt", "2c", "1/3", "2/3", 0], ["Sc", "1b", 0, 0, 0.5], ["O", "6k", 0.3456, 0, 0.2375]], "relaxed_in": "r²SCAN", "starting_structure": "a calculated one from the Alexandria database"}, "ground_state": {"method": "r²SCAN", "program": "dft", "energy_above_hull_meV_per_atom": 93, "magnetic_order": "ferromagnetic"}, "notes_on_the_results": {"notes": ["In 10²¹ V/m², Vzz comes out as +4.15 (asymmetry 0.00) at Pt. That isn't given as a value, since it's what is left of large parts that cancel, on which our codes have disagreed.", "At O, a coarser mesh of k-points may change the gradient by up to a quarter, or by 0.04 × 10²¹ V/m² where it is small.", "The remaining notes are on the crystal's structure and ground state.", "The Pt ions lie on a symmetry axis and, by a rough count from the net moment, may have their d level partly filled. Uniform strains that split it led to no clearly lower state, but no run started from a Jahn–Teller distortion that alternates from ion to ion. So r²SCAN could have missed a gap that needs such a distortion, or an order of the orbitals or charges.", "Spin–orbit coupling takes the ground state's density of states at the Fermi level from 0.48 to 0.63 per eV per atom. So large a change may come from a sharp peak, and is then unreliable."]}, "run_times": {"this_property": ["r²SCAN single point with electric field gradients, 2 runs (9 atoms, spin-polarised): 27 s (2,366 k-points) and 47 s (4,050 k-points) on 16 vCPUs (AMD EPYC)."]}}